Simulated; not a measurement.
{"formula": "BeTe", "space_group": "F-43m", "property": "point defect", "of": {"defect": "N on Te's site"}, "method": {"name": "HSE06 supercell at one k-point, with the atoms held where r²SCAN left them after a search in PBEsol, and corrected for its size", "program": "VASP 6.6.1, with our DFT code for the band gap and the permittivities, and pydefect 0.10.1 for the correction", "known_error": "Only two deep acceptors' levels were checked, which were 0.06 and 0.13 eV deeper than measured."}, "notes": ["Charges from +1 to −1 were calculated, in a supercell of 54 atoms whose images lie 12.0 Å apart. There, at one mean-value k-point, away from Γ, VASP relaxed six defect structures with PBEsol, and then, with r²SCAN, the best at each charge that the defect held. A relaxation stops, often at its first step in the second functional, once it is predicted to gain under 4 meV more in the first or 8 meV in the second, and that gain is counted. One that runs out of steps may have up to 50 meV left. The size correction (after Kumagai and Oba) uses a static permittivity of 8.2.", "Only the nearest neighbours are listed, so longer bonds may be left out.", "The remaining notes are on the crystal's structure and ground state.", "The gap in r²SCAN is typically 20 to 30% too narrow, by our tests.", "With spin–orbit coupling a gap in r²SCAN is usually too narrow, so it needn't be nearer the real one than the gap without."], "caution": "Some of these results are doubtful; see the notes after them.", "structure": {"cell": {"a": 5.658}, "sites": [["Be", "4a", 0, 0, 0], ["Te", "4c", 0.25, 0.25, 0.25]], "relaxed_in": "r²SCAN", "starting_structure": "a calculated one from the Materials Project"}, "values": {"host_band_gap_eV": 2.7, "stable_charges": [0, -1], "transition_levels": [{"charges": "0/-1", "above_valence_band_eV": 0.13, "below_conduction_band_eV": 2.57, "kind": "shallow acceptor"}]}, "ground_state": {"method": "r²SCAN", "program": "our DFT code", "energy_above_hull_meV_per_atom": 0, "magnetic_order": "none"}, "notes_on_the_results": {"notes": ["VASP then ran HSE06 on two of the defect's structures and on the perfect cell, with the atoms held. Those are the states that were stable in r²SCAN or might become so, and the hybrid hasn't tested any other charge. The valence-band top is the perfect cell's highest level, moved by r²SCAN's step from its k-point to the true top, and the gap of 2.7 eV is HSE06's by our DFT code. These values leave out spin–orbit coupling, which narrows the ground state's gap by 0.29 eV.", "As the Fermi level rises through the gap, the defect's charge goes from 0 to −1. (0/−1) is shallow: no deeper state of its hole was found, and a hydrogen-like model with a calculated band mass of 0.64 free-electron masses binds it by roughly 0.13 eV. No positive state was found to be stable in the gap.", "Counting from the valence-band top, the study from r²SCAN's energies, in the same gap, has (0/−1) shallow, about 0.13 eV from the valence-band top by a hydrogen-like model.", "At a charge of −1, it has 4 Be at 1.72 Å, where Te had 4 Be at 2.45 Å, and 4 Be atoms have moved 0.7 Å towards the defect's site.", "In HSE06 some of the charge is in a band at a charge of 0, so that state is left out.", "These further numbers aren't settled. A state at a charge of 0 isn't counted, since some of the charge is in a band. If it is counted, then by HSE06's own states, at 0 and −1, (0/−1) lies 0.27 eV above the valence-band top. The energy of so spread a hole depends on the cell. At its one k-point, the perfect crystal's highest filled level lies 0.14 eV below the valence-band top, and the hole gains up to 0.11 eV by exchange with itself.", "A shallow level's depth isn't the hybrid's own, since the model takes its mass and permittivity from the study in r²SCAN. HSE06 often makes so wide a gap too narrow, by a few tenths of an eV or, in the widest, by over 2 eV, so levels may lie further from one edge or both than is given, and one just inside the true gap may be missed."]}, "run_times": {"this_property": ["Our DFT code, r²SCAN single point (2 atoms, 6×6×6 k-mesh): 3 s on 4 vCPUs (Intel Xeon).", "Our DFT code, HSE06 single point (2 atoms, 6×6×6 k-mesh): 4 s on 16 vCPUs (Intel Xeon).", "Our DFT code, r²SCAN single point with band energies (2 atoms, 7×7×7 k-mesh, bands at 4 k-points): 6 s on 4 vCPUs (Intel Xeon).", "Our DFT code, r²SCAN DFPT Γ-point phonons, permittivity and Born charges with their ground state (2 atoms, 6×6×6 k-mesh, 6×6×6 k-mesh for the density and further k-points of its own for the field's response): 9 s on 4 vCPUs (Intel Xeon).", "pydefect, finite-size charge corrections, 6 runs: 2 to 3 s each on 4 vCPUs (AMD EPYC), summing to 14 s.", "Its runs, timed or not, include those on the perfect crystal, and the semilocal search for the defect's structures."]}}